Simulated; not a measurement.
{"material": "amorphous SiO₂/largely crystalline HfO₂ with an oxide layer of 75% La and 25% Sn", "family": "dipole layers between amorphous silica and largely crystalline hafnia", "design": {"dopant": "Sn", "codopant": "La", "share": 75}, "added_cations_1e14_per_cm2": {"La": 5.44, "Sn": 1.81}, "method": "Learned potentials made this structure. NEP89 quenched the two films, and PET-MAD relaxed them, and then, with every mass set to 25 u, melted the middle of the stack at 5000 K, held it at 3200 K for 4.5 ps, cooled it to 1400 K in 9 ps and then to 100 K, and relaxed it. r²SCAN at 500 eV (PAW, Γ point, dipole correction) then relaxed it for up to 12 steps, towards 0.12 eV/Å. Atoms tagged 0 stayed where the potentials put them, and those tagged 2 moved as one body. The undoped stacks' and crystalline oxides' values were calculated beforehand in the DFT code, with the same PAW files. A threshold shift is the vacuum step of a blank, which is the same stack with a layer of HfO₂, less this stack's.", "check_against_measurements": "This method missed its check: for six elements, differences between mean shifts were 0.32 V off, where 0.25 was allowed and predicting no change gives 0.44. That supports a large change's direction, and not its size. The other quantities are unchecked. No measured shift was compared for Sn.", "limits": "There is no silicon channel, gate metal or fixed charge, and the layer was put at the interface by hand. The potentials have no explicit long-range electrostatics. PET-MAD's energies favour large dipoles more than r²SCAN's do, so it probably exaggerates differences between layers. The slab's free faces can set its gap. The melt's height is fixed by an assumed volume for each oxide, which the added thickness mostly repeats.", "note": "This is one small glass. Its step scatters from glass to glass by 0.6 to 1.2 V, depending on the layer, so only the mean of many is a prediction. A state's shares are as the DFT code divides it among the atoms, and another division would give other shares.", "zero_of_the_shifts": "The blank only adds HfO₂ to HfO₂, which should shift nothing, yet its vacuum step lies 0.26 ± 0.05 V from that of the stack with no layer, for an unknown cause. So the zero of these shifts is unsure by about that much, and those from the blank were mostly more negative than the measured ones.", "threshold_shift_of_all_cells_V": {"mean": -0.511, "standard_error": 0.065, "cells": 123, "mean_from_the_stack_with_no_layer": -0.237}, "r2SCAN": {"vacuum_step_hafnia_less_silica_eV": -0.873, "slab_gap_eV": 3.058, "highest_filled_state_shares": {"O": 0.96, "Si": 0.0, "Hf": 0.04, "La": 0.0, "Sn": 0.0}, "lowest_empty_state_shares": {"O": 0.59, "Si": 0.04, "Hf": 0.04, "La": 0.04, "Sn": 0.3}, "threshold_shift_V": -1.05, "largest_force_left_eV_per_angstrom": 0.065, "dopants": {"La": {"effective_coordination_number": 5.18, "oxygen_bond_angstrom": 2.436, "share_of_its_oxygens_on_Si": 0.38, "share_of_its_oxygens_on_Hf": 0.72}, "Sn": {"effective_coordination_number": 4.63, "oxygen_bond_angstrom": 2.015, "share_of_its_oxygens_on_Si": 0.67, "share_of_its_oxygens_on_Hf": 0.44}}, "Si_O_Si_bridges": 41, "oxygens_on_one_Si": 14, "O_O_bonds": 0}, "structure_from_the_learned_potentials": {"cell_angstrom": [10.5, 10.5, 29.0], "elements": "O O O O O Si O Si O O O O Si O Si O Si O Si O O O O Si O Si Si Si O Si O O O Si O Si Si O Si Si O O Si O O Si O Si O O O O O O O Si Si O O O O Si O O O O O O Si O O Si O O O O Hf O Hf Hf Hf Hf O O O O O O O Hf O O O O O O Hf O Hf Hf O O O O O O Hf O O O O Hf O Hf O O O Hf O Hf O O O O Hf O O O O O Hf Hf Hf O O Hf Hf O O Hf O Hf Hf Hf O O O O La La O La O Sn O O O O O Sn La O La O La", "tags": "111010001010100110011111111010010001111111010010001100111010000001000010112111222221212221211121221211112122112121212222221122122212111112112112111111111111111111111", "positions_angstrom": [[3.635, 2.047, 9.603], [2.537, 7.533, 9.578], [6.792, 6.408, 12.242], [7.817, 4.798, 7.802], [0.342, 4.653, 12.025], [1.522, 1.25, 6.051], [5.402, 3.393, 7.545], [4.64, 0.647, 6.182], [5.758, 0.145, 12.91], [2.52, 8.545, 5.231], [4.131, 4.496, 9.622], [1.077, 5.396, 6.532], [4.258, 0.646, 9.188], [9.558, 6.74, 7.763], [8.636, 4.002, 6.646], [9.501, 1.071, 9.281], [3.036, 7.378, 11.11], [3.071, 0.876, 5.937], [10.462, 2.067, 8.404], [3.483, 8.81, 11.626], [1.786, 6.907, 12.138], [7.641, 6.766, 9.654], [5.338, 0.218, 10.264], [1.04, 5.769, 13.075], [2.697, 3.371, 11.673], [9.606, 2.461, 15.685], [5.452, 3.02, 13.136], [1.106, 8.886, 5.948], [10.421, 6.501, 14.026], [4.436, 5.568, 5.55], [0.708, 10.421, 5.488], [0.614, 3.053, 9.592], [4.964, 9.688, 5.548], [10.241, 6.297, 6.344], [1.336, 2.779, 5.445], [6.308, 10.279, 11.432], [5.203, 6.17, 12.76], [10.21, 0.256, 11.834], [3.892, 3.238, 10.649], [9.189, 1.141, 10.894], [4.24, 6.308, 11.463], [9.468, 5.029, 9.859], [2.011, 4.146, 6.078], [5.239, 2.9, 11.536], [1.316, 8.785, 7.575], [4.153, 4.334, 8.03], [0.477, 9.207, 14.321], [5.995, 3.208, 6.021], [0.04, 7.7, 5.566], [4.352, 5.691, 7.171], [2.025, 4.945, 14.062], [9.26, 4.372, 19.169], [7.597, 3.036, 5.915], [9.241, 5.176, 5.676], [2.973, 10.17, 9.167], [10.244, 3.898, 10.686], [7.54, 7.415, 11.142], [9.753, 3.099, 7.387], [6.616, 8.717, 11.14], [5.626, 4.54, 5.156], [3.855, 8.33, 7.47], [4.02, 8.399, 5.84], [4.667, 7.1, 5.104], [5.421, 1.825, 5.416], [1.115, 1.322, 7.596], [7.728, 0.578, 11.246], [2.792, 3.655, 7.431], [5.012, 0.698, 7.766], [2.661, 8.774, 8.492], [3.067, 4.83, 5.036], [4.688, 6.957, 14.043], [8.626, 5.834, 8.732], [0.7, 2.175, 15.823], [5.826, 0.584, 20.343], [2.277, 2.144, 23.963], [2.25, 0.424, 20.069], [3.585, 8.694, 17.06], [5.675, 5.767, 20.388], [7.526, 8.541, 23.536], [2.275, 5.955, 22.441], [0.526, 8.542, 23.538], [0.527, 3.291, 23.538], [7.527, 7.068, 22.148], [9.505, 3.491, 14.478], [0.526, 9.793, 21.954], [9.047, 7.728, 11.694], [0.527, 1.82, 22.148], [5.777, 7.396, 23.962], [0.527, 4.543, 21.955], [5.108, 3.758, 19.852], [9.274, 9.835, 23.909], [2.457, 0.106, 17.042], [2.95, 8.486, 19.046], [4.396, 9.531, 15.439], [9.275, 2.144, 23.962], [6.17, 1.052, 15.944], [4.027, 8.541, 23.539], [7.525, 1.818, 22.148], [7.805, 4.824, 17.674], [5.776, 5.955, 22.44], [4.794, 10.289, 17.952], [5.438, 8.306, 19.927], [7.272, 6.51, 18.405], [8.23, 9.23, 19.048], [2.276, 7.394, 23.964], [9.294, 1.034, 20.213], [5.775, 0.706, 22.438], [9.276, 7.394, 23.963], [9.428, 6.751, 20.284], [4.111, 4.79, 18.563], [4.024, 4.541, 21.957], [0.433, 5.494, 19.62], [7.526, 9.792, 21.952], [4.098, 1.048, 15.718], [4.024, 9.791, 21.955], [2.342, 0.594, 14.546], [2.274, 9.836, 23.912], [2.275, 0.706, 22.439], [0.526, 7.069, 22.149], [9.276, 0.706, 22.437], [5.776, 2.145, 23.963], [5.775, 4.587, 23.914], [9.06, 5.849, 16.297], [2.22, 7.7, 15.894], [7.526, 3.29, 23.538], [4.026, 1.819, 22.149], [1.158, 3.329, 19.117], [4.026, 7.067, 22.152], [7.524, 4.542, 21.955], [2.273, 4.586, 23.915], [0.238, 7.138, 16.165], [9.276, 5.955, 22.439], [7.434, 7.682, 19.924], [3.424, 2.608, 16.787], [8.884, 2.814, 17.116], [0.724, 0.083, 15.947], [4.152, 10.047, 19.878], [9.276, 4.584, 23.912], [2.299, 6.043, 20.301], [2.389, 1.868, 18.388], [5.776, 9.836, 23.911], [9.854, 2.457, 18.994], [4.091, 6.709, 19.444], [4.026, 3.29, 23.539], [6.547, 4.722, 16.07], [0.761, 6.297, 17.886], [9.091, 0.948, 15.261], [3.994, 2.179, 19.442], [6.931, 0.682, 18.392], [4.277, 5.084, 16.032], [10.433, 8.938, 16.956], [1.69, 2.69, 13.513], [6.697, 3.3, 18.774], [7.189, 0.667, 14.31], [4.282, 2.445, 14.122], [7.954, 9.387, 13.902], [4.502, 6.993, 17.436], [0.308, 0.936, 18.011], [6.948, 2.581, 13.615], [9.616, 9.168, 12.922], [0.146, 9.501, 19.447], [9.313, 2.715, 11.353], [8.064, 5.185, 14.288], [5.425, 4.658, 13.411], [2.993, 8.832, 13.772]]}, "structure_after_r2SCAN": {"cell_angstrom": [10.5, 10.5, 29.0], "elements": "O O O O O Si O Si O O O O Si O Si O Si O Si O O O O Si O Si Si Si O Si O O O Si O Si Si O Si Si O O Si O O Si O Si O O O O O O O Si Si O O O O Si O O O O O O Si O O Si O O O O Hf O Hf Hf Hf Hf O O O O O O O Hf O O O O O O Hf O Hf Hf O O O O O O Hf O O O O Hf O Hf O O O Hf O Hf O O O O Hf O O O O O Hf Hf Hf O O Hf Hf O O Hf O Hf Hf Hf O O O O La La O La O Sn O O O O O Sn La O La O La", "tags": "111010001010100110011111111010010001111111010010001100111010000001000010112111222221212221211121221211112122112121212222221122122212111112112112111111111111111111111", "positions_angstrom": [[3.612, 2.085, 9.579], [2.527, 7.558, 9.571], [6.724, 6.627, 12.137], [7.817, 4.798, 7.802], [0.418, 4.879, 11.931], [1.522, 1.25, 6.051], [5.402, 3.393, 7.545], [4.64, 0.647, 6.182], [5.839, 0.148, 12.871], [2.52, 8.545, 5.231], [4.132, 4.543, 9.602], [1.077, 5.396, 6.532], [4.26, 0.685, 9.188], [9.558, 6.74, 7.763], [8.636, 4.002, 6.646], [9.541, 1.102, 9.327], [3.092, 7.464, 11.077], [3.071, 0.876, 5.937], [10.462, 2.067, 8.404], [3.73, 8.839, 11.534], [1.788, 7.205, 12.09], [7.626, 6.799, 9.583], [5.379, 0.378, 10.263], [1.021, 6.047, 12.964], [2.666, 3.449, 11.604], [9.576, 2.765, 15.547], [5.536, 3.174, 13.061], [1.106, 8.886, 5.948], [10.374, 6.91, 13.8], [4.436, 5.568, 5.55], [0.708, 10.421, 5.488], [0.653, 3.131, 9.508], [4.964, 9.688, 5.548], [10.241, 6.297, 6.344], [1.336, 2.779, 5.445], [6.406, 10.42, 11.373], [5.188, 6.296, 12.694], [10.236, 0.073, 11.774], [3.884, 3.287, 10.616], [9.318, 1.138, 10.958], [4.156, 6.276, 11.448], [9.395, 4.981, 9.884], [2.011, 4.146, 6.078], [5.248, 3.018, 11.477], [1.316, 8.785, 7.575], [4.153, 4.334, 8.03], [0.556, 9.396, 14.361], [5.995, 3.208, 6.021], [0.04, 7.7, 5.566], [4.352, 5.691, 7.171], [1.962, 5.316, 14.048], [9.364, 4.792, 18.974], [7.597, 3.036, 5.915], [9.241, 5.176, 5.676], [3.002, 10.168, 9.173], [10.349, 3.945, 10.673], [7.562, 7.53, 11.025], [9.753, 3.099, 7.387], [6.796, 8.918, 10.931], [5.626, 4.54, 5.156], [3.855, 8.33, 7.47], [4.02, 8.399, 5.84], [4.667, 7.1, 5.104], [5.421, 1.825, 5.416], [1.115, 1.322, 7.596], [7.776, 0.818, 11.299], [2.792, 3.655, 7.431], [5.012, 0.698, 7.766], [2.661, 8.774, 8.492], [3.067, 4.83, 5.036], [4.686, 7.122, 13.959], [8.626, 5.834, 8.732], [0.674, 2.506, 15.722], [5.9, 1.13, 20.18], [2.389, 2.692, 23.814], [2.376, 0.901, 19.932], [3.571, 9.072, 16.962], [5.825, 6.285, 20.241], [7.638, 9.089, 23.387], [2.387, 6.503, 22.292], [0.638, 9.09, 23.39], [0.638, 3.839, 23.389], [7.638, 7.616, 21.999], [9.47, 3.833, 14.378], [0.637, 10.341, 21.805], [9.056, 7.707, 11.62], [0.639, 2.368, 22.0], [5.889, 7.944, 23.813], [0.639, 5.091, 21.807], [5.212, 4.222, 19.763], [9.386, 10.383, 23.76], [2.491, 0.476, 16.947], [3.04, 8.933, 18.964], [4.441, 9.831, 15.34], [9.387, 2.692, 23.813], [6.283, 1.268, 15.821], [4.139, 9.089, 23.39], [7.637, 2.367, 21.999], [7.894, 5.244, 17.548], [5.887, 6.503, 22.291], [4.788, 10.83, 17.789], [5.564, 8.807, 19.769], [7.375, 6.958, 18.209], [8.327, 9.658, 18.93], [2.388, 7.943, 23.816], [9.374, 1.502, 20.089], [5.887, 1.254, 22.289], [9.388, 7.942, 23.815], [9.538, 7.161, 20.125], [4.213, 5.277, 18.476], [4.136, 5.089, 21.808], [0.557, 5.86, 19.494], [7.637, 10.34, 21.803], [4.2, 1.344, 15.692], [4.136, 10.339, 21.806], [2.361, 0.876, 14.483], [2.385, 10.384, 23.764], [2.387, 1.254, 22.29], [0.638, 7.617, 22.0], [9.388, 1.254, 22.288], [5.888, 2.693, 23.814], [5.887, 5.135, 23.766], [9.172, 6.228, 16.156], [2.365, 7.959, 15.767], [7.638, 3.839, 23.39], [4.138, 2.367, 22.0], [1.235, 3.741, 18.981], [4.138, 7.616, 22.003], [7.636, 5.09, 21.806], [2.385, 5.134, 23.766], [0.35, 7.505, 16.071], [9.388, 6.503, 22.29], [7.538, 8.08, 19.757], [3.461, 3.001, 16.61], [8.869, 3.118, 16.986], [0.766, 0.418, 15.85], [4.273, 10.498, 19.743], [9.387, 5.132, 23.763], [2.386, 6.529, 20.171], [2.471, 2.283, 18.267], [5.888, 10.385, 23.763], [9.935, 2.866, 18.826], [4.197, 7.181, 19.354], [4.138, 3.838, 23.391], [6.612, 5.15, 15.958], [0.912, 6.621, 17.738], [9.136, 1.225, 15.127], [4.045, 2.737, 19.285], [7.04, 1.108, 18.24], [4.315, 5.531, 16.02], [10.601, 9.262, 16.946], [1.777, 3.01, 13.574], [6.768, 3.77, 18.651], [7.284, 0.773, 14.192], [4.358, 2.592, 14.014], [8.091, 9.463, 13.911], [4.617, 7.466, 17.358], [0.356, 1.315, 17.9], [7.013, 2.679, 13.483], [9.735, 9.008, 12.952], [0.228, 9.925, 19.383], [9.655, 2.675, 11.477], [8.077, 5.564, 14.189], [5.507, 4.81, 13.339], [3.1, 9.152, 13.644]]}, "run_times": ["melt and quench of 2 cells with the learned potential PET-MAD, 64 runs (165 atoms): 2,073 to 5,273 s each on 4 vCPUs (AMD EPYC, Intel Xeon).", "r²SCAN relaxation, 128 runs (165 atoms): 131 to 2,076 s each on 16 vCPUs (AMD EPYC, Intel Xeon).", "HSE06 single point, 4 runs (165 atoms): 405 to 463 s each on 16 vCPUs (AMD EPYC)."]}